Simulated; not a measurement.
{"formula": "SrGeIrO5", "space_group": "C2/c", "property": "band gap", "method": {"name": "HSE06, without phonons or spin–orbit coupling", "program": "dft", "known_error": "In our tests HSE06 left no gap in two magnets that are measured to have one of about 1 eV or more."}, "notes": ["The calculation keeps the crystal's symmetry, so it could miss a gap that needs orbitals or charges to order, or atoms to pair.", "An atomic sphere holds only a third to three quarters of a 4d or 5d ion's spin.", "The remaining notes are on the crystal's structure and ground state.", "Without a U, r²SCAN can turn an insulating oxide or halide with moments into a metal.", "r²SCAN can give a metal moments that are too large, or that the real one lacks, and can choose the wrong order."], "caution": "Some of these results are doubtful; see the notes after them.", "structure": {"cell": {"a": 6.811, "b": 9.246, "c": 7.172, "beta": 114.92}, "sites": [["Sr", "4e", 0, 0.3399, 0.25], ["Ge", "4e", 0, 0.6929, 0.25], ["Ir", "4a", 0, 0, 0], ["O", "4e", 0, 0.0716, 0.25], ["O", "8f", 0.1052, 0.2057, 0.6065], ["O", "8f", 0.1902, 0.4269, 0.9287]], "relaxed_in": "r²SCAN", "starting_structure": "a calculated one from the Alexandria database"}, "values": {"band_gap_eV": 0.0, "sizes_of_the_largest_moments_within_atomic_spheres_μB": {"Ir": 0.11}}, "ground_state": {"method": "r²SCAN", "program": "dft", "energy_above_hull_meV_per_atom": 57, "band_gap_eV": 0.0, "band_gap_with_spin_orbit_eV": 0.0, "magnetic_order": "ferromagnetic", "kind_of_order_is_decided_in_this_method": false}, "notes_on_the_results": {"notes": ["Neither spin has a gap at the Fermi level in HSE06.", "HSE06's state is the lower of two that were found with the d or f orbitals filled differently, by 10 meV per atom.", "The remaining notes are on the crystal's structure and ground state.", "The magnetic order is undecided, since the lowest states are too close to rank with confidence.", "Spin–orbit coupling takes the ground state's density of states at the Fermi level from 0.29 to 0.14 per eV per atom."]}, "run_times": {"this_property": ["HSE06 single point with band energies, 2 runs (16 atoms, 84 k-points, bands at 11 k-points, spin-polarised): 76 to 81 s each on 16 vCPUs (AMD EPYC).", "PBEsol+U single point, 6 runs (16 atoms, 18 k-points, spin-polarised): 8 to 11 s each on 4 vCPUs (AMD EPYC), summing to 61 s.", "PBEsol+U search for the lowest filling of the orbitals (16 atoms, 18 k-points, spin-polarised, light settings): 2.6 min on 4 vCPUs (AMD EPYC).", "Together these used 56 vCPU-minutes."]}}